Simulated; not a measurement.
{"formula": "KBi3O4I2", "space_group": "Amm2", "property": "band gap", "method": {"name": "HSE06, without phonons or spin–orbit coupling, but for the values that name the coupling", "program": "dft", "known_error": "In our tests on 56 compounds of Tl, Pb or Bi, HSE06 without spin–orbit coupling missed the measured gap by 0.5 eV on average, and was usually too wide."}, "notes": ["The change that spin–orbit coupling makes to the gap is from HSE06 made self-consistent with it.", "In our tests on 16 gaps under 4 eV, HSE06 with the coupling was 0.2 eV narrower than measured on average, and it can be 1 eV narrower in an ionic crystal.", "Coordinates of k are in the reciprocal axes of the conventional cell."], "caution": "The crystal's structure or ground state is in some doubt; see the notes after the results.", "structure": {"cell": {"a": 5.727, "b": 5.721, "c": 13.949}, "sites": [["K", "2a", 0, 0, 0], ["Bi", "2a", 0, 0, 0.3078], ["Bi", "2b", 0.5, 0, 0.4611], ["Bi", "2b", 0.5, 0, 0.8076], ["O", "8f", 0.2631, 0.2363, 0.382], ["I", "2a", 0, 0, 0.6543], ["I", "2b", 0.5, 0, 0.1405]], "relaxed_in": "r²SCAN", "starting_structure": "a calculated one, made by putting other elements into a structure from the Materials Project or the Crystallography Open Database and relaxing it with the learned potential PET-OMat"}, "values": {"band_gap_eV": 2.66, "gap_type": "indirect", "valence_top_at": "zone-boundary point k = (0.5, 0.5, 0.5)", "conduction_bottom_at": "zone-boundary point k = (0, 0, 1)", "least_direct_gap_eV": 3.07, "least_direct_gap_at": "zone-boundary point k = (0, 0, 1)", "band_gap_with_spin_orbit_eV": 2.05, "least_direct_gap_with_spin_orbit_eV": 2.25}, "ground_state": {"method": "r²SCAN", "program": "dft", "energy_above_hull_meV_per_atom": 17, "band_gap_eV": 2.22, "band_gap_with_spin_orbit_eV": 1.63, "magnetic_order": "none"}, "notes_on_the_results": {"notes": ["The remaining notes are on the crystal's structure and ground state.", "Another structure of this formula, one built by analogy with a form of LiBi₃O₄I₂, in space group Cmcm, lies 6 meV per atom below the crystal."]}, "run_times": {"this_property": ["HSE06 single point with band energies, 2 runs (10 atoms, bands at 4 k-points): 12 s (3×3×3 k-mesh) and 14 s (36 k-points) on 16 vCPUs.", "HSE06+SOC single point with band energies (10 atoms, 3×3×3 k-mesh, bands at 4 k-points): 1.7 min on 16 vCPUs (Intel Xeon).", "Together these used 34 vCPU-minutes."]}}